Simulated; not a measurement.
{"formula": "Cu2Au6In", "space_group": "C2/m", "property": "orbital make-up of the electronic states", "method": {"name": "r²SCAN, with Löwdin's projections of the states", "program": "our DFT code", "known_error": "In our tests on 61 crystals, our DFT code and VASP agreed within 0.05 eV on a centre and 1 point on a share nine times in ten, but another choice of orbitals often changes a share by 10 to 60% of itself, and typically moves a centre by 0.1 eV, or by 0.3 for an early metal's d and 0.7 for a metal's p."}, "notes": ["Our DFT code projects the states on free atoms' orbitals, made orthogonal by Löwdin's method, and our own script averages over energy, so counts and shares are approximate.", "A shell's centre is the mean energy of the middle 80% of its filled states, over all its element's atoms, and its marks are the means around their 10% and 90% points. Its count includes its share of the bonds, so a formally empty shell has one too.", "Energies are from the Fermi level, and states are counted down to −12 eV, or −17 for In 5s and In 5p. A shell may have gaps between its marks, so its centre is a mean and needn't be a level. Weight in a distant band can pull a mark far out, and the centre too.", "Densities of states are of both spins, and are converged to about 5%, except beside narrow peaks and in dips. Those at the Fermi level are averaged over about 0.1 eV, so beside a steep edge they take in its tail.", "These states are calculated without spin–orbit coupling, which would split Au 5d and In 5p."], "caution": "Some of these results are doubtful; see the notes after them.", "values": {"filled_shells": {"Cu 3d": {"electrons_per_atom": 9.8, "centre_eV": -2.49, "lower_mark_eV": -4.1, "upper_mark_eV": -1.9}, "Au 5d": {"electrons_per_atom": 9.7, "centre_eV": -4.71, "lower_mark_eV": -6.5, "upper_mark_eV": -2.6}, "In 5s": {"electrons_per_atom": 1.3, "centre_eV": -6.39, "lower_mark_eV": -9.3, "upper_mark_eV": -1.0}, "In 5p": {"electrons_per_atom": 2.5, "centre_eV": -4.22, "lower_mark_eV": -7.6, "upper_mark_eV": -0.6}}, "states_at_the_fermi_level_per_eV_per_atom": 0.26, "mean_states_per_eV_per_atom_in_ranges_from_the_fermi_level": {"−1.5 to 0 eV": 0.32, "−0.3 to 0 eV": 0.26, "0 to 0.3 eV": 0.26, "0 to 1.5 eV": 0.26}, "shares_at_the_fermi_level_percent": {"Au 5d": 19, "In 5p": 18, "Cu 3d": 8, "In 5s": 5, "the rest": 50}, "states_at_the_fermi_level_per_eV_per_atom_of_its_element": {"Cu 3d": 0.095, "Au 5d": 0.074, "In 5s": 0.11, "In 5p": 0.4}}, "structure": {"cell": {"a": 9.077, "b": 3.953, "c": 8.728, "beta": 106.28}, "sites": [["Cu", "4i", 0.3199, 0, 0.7593], ["Au", "4i", 0.0056, 0, 0.3227], ["Au", "4i", 0.3275, 0, 0.1128], ["Au", "4i", 0.3354, 0, 0.4457], ["In", "2a", 0, 0, 0]], "relaxed_in": "r²SCAN", "starting_structure": "a calculated one from the Alexandria database"}, "ground_state": {"method": "r²SCAN", "program": "our DFT code", "energy_above_hull_meV_per_atom": 33, "magnetic_order": "none"}, "notes_on_the_results": {"notes": ["Within 1.5 eV of the Fermi level the density of states, per eV and atom and averaged over about 0.1 eV, is highest (0.40) at the lower end of that range. Within 1.5 eV of the Fermi level it is lowest (0.23) at the upper end of that range.", "The rest of the states lies in shells that aren't named, such as most elements' outer s, or in no orbital, as between the atoms. At the Fermi level it is so large that the named shells are a poor description. Most metals' empty p shells aren't projected on, so their neighbours' counts and shares take in part of that weight."]}, "run_times": {"this_property": ["Our DFT code, r²SCAN single point with density of states (9 atoms, 500 k-points, 2,592-point k-mesh for the density of states): 74 s on 16 vCPUs (Intel Xeon)."]}}